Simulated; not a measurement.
{"property": "migration barrier of a dopant or an impurity", "host": "ZnTe", "host_structure": "zinc-blende", "guest": "V", "defect": "interstitial V", "charge": 0, "unpaired_electrons": 3, "choice_of_charge": "A rough first look in r²SCAN tried the charges +4, +3, +2, +1 and 0, and set aside +4 and +3, for which it had no lowest form that held its carriers. This one was taken as the lowest of the rest over part of the gap. It needn't be the stable one at a given Fermi level.", "definition": "The highest point of the lowest path that was found on which the guest can travel without end in at least one direction, counted from the defect's lowest form (a form is a relaxed local minimum), at a fixed charge and spin. As for diffusion in equilibrium, the path needn't pass through that form, though a guest that starts there has to get out of it first. The guest may take a host atom's site while that atom stays beside it (within 3.3 Å for the lowest form, unless the path has a lower one, and about 4.7 Å on the way, or 0.3 Å more in the larger cell). It leaves out the energy to form the defect, and any trapping at others.", "method": "Plane-wave PAW DFT in our DFT code, on the host's r²SCAN lattice, with the supercell fixed and all atoms free. Forms were relaxed from many starts and joined by climbing-image elastic bands, in r²SCAN at 420 eV, in 64 sites with 2×2×2 k-points. The search then went on from its low forms and hops in 128 sites with one mean-value k-point. In all it took 197 relaxations and 94 bands in r²SCAN. r²SCAN's barrier is from single points on the deciding structures, at 520 eV with 2×2×2 k-points. HSE06's adds to each of those the change from r²SCAN to HSE06 in the 64-site cell, where both relaxed the forms and the bands. HSE06 had no search of its own. The number of unpaired electrons was held, and a path on which it changes could be lower. There is no zero-point, thermal, spin–orbit or added dispersion term.", "known_errors": "Against measured barriers of interstitials, r²SCAN missed 13 in covalent semiconductors, mostly silicon, by 0.11 eV on average (at worst 0.75 too low); 5 of H, Li and He in TiO₂, SnO₂ and In₂O₃ by 0.42 eV on average (at worst 1.15 too low); and 10 loosely measured ones, most in nitrides, by 0.43 eV on average (at worst 1.15 too low). HSE06 did about as well. None was of a halogen or in HfO₂, ZrO₂ or Al₂O₃, and a measured barrier can include trapping or be along a harder direction. The search can miss a lower form or path. A second one, with other random starts and twice the effort, moved 3 of 97 barriers by over 0.1 eV. VASP, on the same structures, came within 0.02 eV of 18 r²SCAN barriers of closed-shell defects in hosts with a gap, on average, and 0.11 at worst.", "doubts": ["Some of these results are doubtful; see the notes after them."], "migration_barrier_eV": {"r2SCAN": 0.88, "HSE06": 0.97}, "r2SCAN_barrier_is_for_travel": "in all three dimensions", "directions": {"about": "These are r²SCAN's as relaxed, and those by extent count from form A. Directions and planes are in the conventional cell, and stand for their equivalents, which together may span more dimensions than one path does. All but the lowest had a lighter search, and so are upper bounds.", "r2SCAN_barriers_by_extent_of_travel_eV": {"in all three dimensions": 0.92}}, "path": {"about": "Structures and energies here are r²SCAN's as relaxed, before the final single points, and energies count from form A. A letter stands for all of a form's copies by symmetry, and a hop may be taken either way. Up to five of the lowest forms are listed, with those on the path. Other atoms than those named may lie well off their sites.", "forms": {"A": {"r2SCAN_energy_eV": 0.0, "is": "V on a site of Zn, with a displaced Zn atom 2.5 Å from it. Nearest to the guest are 1 Zn at 2.53 Å and 4 Te at 2.74 to 2.77 Å."}, "B": {"r2SCAN_energy_eV": 0.54, "is": "V 0.4 Å from a site of Zn, with a displaced Zn atom 2.6 Å from it. Nearest to the guest are 1 Zn at 2.58 Å and 4 Te at 2.73 to 2.77 Å."}, "C": {"r2SCAN_energy_eV": 0.85, "is": "V between the sites. Nearest to the guest are 1 Zn at 2.48 Å, 3 Te at 2.82 to 2.94 Å and 3 Zn at 2.83 to 3.05 Å."}, "D": {"r2SCAN_energy_eV": 1.02, "is": "V between the sites. Nearest to the guest are 1 Zn at 2.47 Å, 4 Te at 2.69 to 2.93 Å and 2 Zn at 2.90 Å."}, "E": {"r2SCAN_energy_eV": 1.08, "is": "V between the sites. Nearest to the guest are 1 Zn at 2.48 Å, 2 Te at 2.70 to 2.71 Å and 2 Te at 2.99 to 3.01 Å."}}, "hops": [{"hop": 1, "between": ["A", "C"], "largest_moves": "Zn by 2.3 Å and V by 2.0 Å", "r2SCAN_energies_along_it_eV": [0.0, 0.14, 0.58, 0.85, 0.88, 0.88, 0.87, 0.84, 0.83]}, {"hop": 2, "between": ["C", "C"], "largest_moves": "V by 0.8 Å", "r2SCAN_energies_along_it_eV": [0.85, 0.92, 0.84, 0.84, 0.83], "is_the_highest": true}], "a_sequence_of_hops_that_repeats": [1, 2, 1], "at_the_highest_saddle": "Nearest to the guest are 2 Zn at 2.60 to 2.63 Å, 2 Zn at 2.87 to 2.92 Å and 5 Te at 2.95 to 3.10 Å.", "in_HSE06": "Its value is from another path than this one, which comes close in r²SCAN."}, "other_spins_with_energies_over_this_lowest_form": [{"unpaired_electrons": 1, "lowest_form_eV": {"r2SCAN_in_the_smaller_cell": 0.71}, "top_of_its_path_eV": {"r2SCAN_in_the_smaller_cell": 1.62}}, {"unpaired_electrons": 5, "lowest_form_eV": {"r2SCAN": 0.54, "HSE06": 0.68}, "top_of_its_path_eV": {"r2SCAN": 0.73, "HSE06": 0.82}}], "r2SCAN_as_relaxed_by_sites_in_the_supercell_eV": {"64": 0.89, "128": 0.92, "64, for the larger cell's form and saddle": 0.85}, "structures": {"about": "The cells are the host's r²SCAN ones. The atoms are those within 4.5 Å of the guest, in Å from it, as r²SCAN relaxed them. The saddle needn't lie beside the lowest form.", "space_group": "F-43m (216)", "conventional_cell_ang": [[6.114, 0.0, 0.0], [0.0, 6.114, 0.0], [0.0, 0.0, 6.114]], "supercell_ang": [[0.0, 12.227, 12.227], [12.227, 0.0, 12.227], [12.227, 12.227, 0.0]], "lowest_form": ["V 0.00 0.00 0.00", "Zn -1.50 -1.47 1.41", "Te -1.57 1.79 1.34", "Te 1.79 -1.54 1.39", "Te -1.50 -1.41 -1.82", "Te 1.54 1.59 -1.66", "Zn 0.20 -3.00 2.91", "Zn -3.04 0.25 2.91", "Zn -3.02 -2.98 -0.33", "Zn 0.05 3.21 2.85", "Zn 3.20 0.12 2.88", "Zn 0.06 -2.94 -3.29", "Zn 3.10 3.14 -0.22", "Zn 3.23 -3.01 -0.23", "Zn 3.09 0.13 -3.21", "Zn -3.01 0.12 -3.30", "Zn -3.05 3.26 -0.23", "Zn 0.09 3.13 -3.21"], "highest_saddle": ["V 0.00 0.00 0.00", "Zn -1.47 -1.56 -1.46", "Zn 1.55 -1.44 1.56", "Zn 1.54 1.93 -1.47", "Zn -1.50 1.95 1.57", "Te 0.03 0.29 -2.94", "Te -2.95 0.32 0.04", "Te 3.03 0.30 0.04", "Te 0.02 0.32 3.04", "Te 0.09 -3.10 0.09", "Te 0.03 3.49 0.05"]}, "notes_on_the_results": {"doubts": ["The search reached its limit of time before it had tried every likely hop, so a lower path is likelier than usual.", "In r²SCAN, at the highest saddle, a mostly filled level lies 0.31 eV above the host's conduction edge, so with that method's gap the defect may not hold this charge there.", "If the spin changes on the way, to 5 unpaired electrons, the barrier in r²SCAN could be as low as 0.73 eV. The crossing between the spins wasn't calculated.", "If the spin changes on the way, to 5 unpaired electrons, the barrier in HSE06 could be as low as 0.82 eV. The crossing between the spins wasn't calculated."]}, "warnings_in_any_run_including_those_set_aside": {"cutoff_below_recommended": "The cutoff of 420 eV is below the recommended 500 eV.", "changed_orbitals": "An atom's p, d or f electrons moved to other orbitals or atoms between two SCF runs.", "neb_electronic_states": "The barrier may be based on energies from two different electronic states.", "barrier_in_doubt": "The path is highest at an end point, so it has no barrier, to the accuracy of force_tolerance.", "neb_end_point": "The last end point is roughly 0.003 eV above its minimum, with a residual force of 0.0255 eV/Å, so the barrier from this end point is underestimated.", "unstable_start": "The SCF energy dropped by 0.243 eV from the starting state, which is more than expected.", "gap_may_close": "At image 2: The band gap may be spurious or overestimated because this calculation uses exact exchange with too few k-points."}, "run_times": ["a first look at one charge, with several r²SCAN relaxations side by side, in our DFT code (65 atoms): 4,645 s on 16 vCPUs (AMD EPYC).", "a stretch of the search, which is many r²SCAN relaxations and elastic bands, in our DFT code, 22 runs (65 to 129 atoms): 1,708 to 10,745 s each on 32 vCPUs (AMD EPYC, Intel Xeon).", "r²SCAN single point, in our DFT code, 10 runs (65 atoms): 91 to 377 s each on 16 vCPUs (AMD EPYC, Intel Xeon).", "r²SCAN single point, at the higher cutoff and on the finer mesh, in our DFT code, 9 runs (129 atoms): 492 to 1,010 s each on 16 vCPUs (AMD EPYC, Intel Xeon).", "relaxations in r²SCAN and then in HSE06, in our DFT code, 3 runs (65 atoms): 725 to 2,451 s each on 16 vCPUs (AMD EPYC, Intel Xeon).", "relaxations in r²SCAN and then in HSE06, in our DFT code (65 atoms): 965 s on 32 vCPUs (AMD EPYC).", "elastic bands in r²SCAN and then in HSE06, with their ends' relaxations, in our DFT code, 10 runs (65 atoms): 2,071 to 5,435 s each on 32 vCPUs (AMD EPYC, Intel Xeon).", "HSE06 single point, in our DFT code, 2 runs (65 atoms): 1,203 to 1,518 s each on 16 vCPUs (AMD EPYC, Intel Xeon)."]}